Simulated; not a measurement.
{"formula": "Ti5Fe4Ni", "space_group": "P4/mmm", "property": "magnetic ground state among collinear orders", "method": {"name": "r²SCAN", "program": "dft", "known_error": "On metals of V to Ni other than oxides and halides in our tests, it told rightly whether a magnet has a net moment or is an antiferromagnet in 82 of 96, made strong magnets' net moments 14% too large on average, and gave moments to 13 of 22 that have no magnetic order. Its competing phases and elements may have used any of our builds. Put on one zero, their energies agreed within 0.13 meV per atom in nine of ten, but about one magnetic run in fifty ended in another state."}, "notes": ["The moments are spins alone, and a site's is that within a sphere whose radius is about 0.4 of its atom's shortest bond.", "A label such as Ti1 counts that element's sites, in the structure's order.", "The polarisation is averaged over about 0.1 eV.", "Moments that are too large can reverse the polarisation's sign, as they do in iron.", "r²SCAN puts the magnetic metals Cr, Fe and Co too low in energy beside many of their compounds, so one that has been made can seem unstable, most of all where that element is among its competing phases.", "In our tests r²SCAN made most magnetic metals' net moments too large, a few by over half. A weak moment can be several times too large, and even a large one may not be real."], "caution": "Some of these results are doubtful; see the notes after them.", "values": {"magnetic_order": "ferrimagnetic", "kind_of_order_is_decided_in_this_method": true, "net_moment_μB_per_formula_unit": 1.37, "magnetisation_T": 0.12, "site_moments_μB": {"Ti1": -0.58, "Ti2": -0.6, "Ti3": -0.34, "Fe1": 1.06, "Fe2": 1.36, "Ni": 0.35}, "spin_polarisation_at_fermi_level_percent": 41, "list_of_orders": [{"order": "the ground state's order (spins opposed in all of the Fe1–Ti2 pairs at 2.56 Å, all of the Fe1–Ti1 pairs at 2.57 Å, none of the Fe2–Fe2 pairs at 2.97 Å, none of the Fe1–Fe1 pairs at 2.97 Å and all of the Ni–Ti2 pairs at 4.95 Å)", "energy_meV_per_magnetic_atom": 0}, {"order": "spins opposed in all of the Fe1–Ti2 pairs at 2.56 Å, all of the Fe1–Ti1 pairs at 2.57 Å, none of the Fe2–Fe2 pairs at 2.97 Å and none of the Fe1–Fe1 pairs at 2.97 Å (no moment on Ni)", "energy_meV_per_magnetic_atom": 13.4}, {"order": "spins opposed in half of the Fe1–Ti2 pairs at 2.56 Å, all of the Fe1–Ti1 pairs at 2.57 Å, none of the Fe2–Fe2 pairs at 2.97 Å, none of the Fe1–Fe1 pairs at 2.97 Å and half of the Ni–Ti2 pairs at 4.95 Å (0.2 to 0.5 μB on Ti and 0.2 to 1.3 μB on Fe)", "energy_meV_per_magnetic_atom": 19.3}]}, "structure": {"cell": {"a": 2.97, "c": 14.874}, "sites": [["Ti", "1a", 0, 0, 0], ["Ti", "2g", 0, 0, 0.1986], ["Ti", "2g", 0, 0, 0.3965], ["Fe", "2h", 0.5, 0.5, 0.1], ["Fe", "2h", 0.5, 0.5, 0.3017], ["Ni", "1d", 0.5, 0.5, 0.5]], "relaxed_in": "r²SCAN", "starting_structure": "a calculated one from the Alexandria database"}, "ground_state": {"method": "r²SCAN", "program": "dft", "energy_above_hull_meV_per_atom": 16}, "notes_on_the_results": {"notes": ["By their coarse meshes of k-points, the list's energies can be several meV off.", "This is the lowest state found from 63 collinear starts. The list's distances and energies, per Fe, are from rougher runs with fewer k-points, on the structure relaxed from parallel spins. Some spins of a parallel start turned over by themselves, so there is no relaxed parallel state to compare with. The list leaves out further states, from +24 up."]}}